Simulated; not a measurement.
{"formula": "C15H8ClFO2", "space_group": "P-1", "property": "band gap", "method": {"name": "HSE06, without phonons or spin–orbit coupling, but for the values that name the coupling", "program": "dft", "known_error": ""}, "notes": ["HSE06's band edges were sought on its k-mesh, at points where the ground state's bands lie at or near their edges, and where its own levels pointed to a narrower gap. So a place that symmetry doesn't fix is usually taken from those bands, and is only rough.", "Coordinates of k are in the reciprocal axes of the conventional cell."], "structure": {"cell": {"a": 7.066, "b": 7.314, "c": 11.457, "alpha": 78.86, "beta": 83.01, "gamma": 77.22}, "sites": [["C", "2i", 0.0204, 0.0435, 0.1978], ["C", "2i", 0.0633, 0.7324, 0.9871], ["C", "2i", 0.1178, 0.864, 0.8901], ["C", "2i", 0.1951, 0.6404, 0.0698], ["C", "2i", 0.2245, 0.1233, 0.6961], ["C", "2i", 0.2355, 0.4592, 0.5932], ["C", "2i", 0.2511, 0.2666, 0.5892], ["C", "2i", 0.2493, 0.5933, 0.4906], ["C", "2i", 0.2844, 0.2159, 0.4762], ["C", "2i", 0.2833, 0.5342, 0.3805], ["C", "2i", 0.3029, 0.3439, 0.3718], ["C", "2i", 0.3062, 0.9044, 0.8762], ["C", "2i", 0.3563, 0.0397, 0.7752], ["C", "2i", 0.3823, 0.68, 0.0566], ["C", "2i", 0.4379, 0.8098, 0.9613], ["H", "2i", 0.0823, 0.2963, 0.0043], ["H", "2i", 0.1529, 0.5375, 0.1444], ["H", "2i", 0.2333, 0.7414, 0.4971], ["H", "2i", 0.2932, 0.6401, 0.3009], ["H", "2i", 0.3288, 0.2931, 0.2874], ["H", "2i", 0.4169, 0.1603, 0.0504], ["H", "2i", 0.4861, 0.6065, 0.121], ["H", "2i", 0.5004, 0.0722, 0.7618], ["O", "2i", 0.0423, 0.0825, 0.7075], ["O", "2i", 0.1852, 0.067, 0.1964], ["Cl", "2i", 0.1966, 0.5362, 0.7298], ["F", "2i", 0.2992, 0.0317, 0.4698]], "relaxed_in": "r²SCAN+rVV10", "starting_structure": "a measured one from the Crystallography Open Database"}, "values": {"band_gap_eV": 3.66, "gap_type": "indirect", "valence_top_at": "zone-boundary point k = (0.5, 0.5, 0.5)", "conduction_bottom_at": "zone-boundary point k = (0, 0.5, 0.5)", "least_direct_gap_eV": 3.77, "least_direct_gap_at": "near k = (−0.26, 0.44, 0.26)", "band_gap_with_spin_orbit_eV": 3.66}, "ground_state": {"method": "r²SCAN+rVV10", "program": "dft", "energy_above_hull_meV_per_atom": 265, "band_gap_eV": 2.97, "magnetic_order": "none"}, "notes_on_the_results": {"notes": ["Spin–orbit coupling doesn't change the gap in r²SCAN on this structure, and so is taken not to change HSE06's.", "The remaining notes are on the crystal's structure and ground state.", "Its volume ends 7% smaller than in the measured structure from which it began. The calculation leaves out thermal and zero-point expansion."]}, "run_times": {"this_property": ["HSE06 single point with band energies (54 atoms, 18 k-points, bands at 7 k-points): 71 s on 32 vCPUs (Intel Xeon).", "r²SCAN single point, 2 runs (54 atoms): 6 s (18 k-points) and 43 s (80 k-points) on 16 vCPUs.", "r²SCAN single point with band energies, 3 runs (54 atoms, 18 k-points): from 8 s (bands at 30 k-points) to 22 s (bands at 105 k-points) on 16 vCPUs (AMD EPYC), summing to 44 s.", "r²SCAN+SOC single point with band energies (54 atoms, 18 k-points, with a search for the band edges over many further k-points): 75 s on 16 vCPUs (Intel Xeon).", "Together these used 83 vCPU-minutes.", "Of these, the runs added for a study of the band edges with spin–orbit coupling (methods run: r²SCAN, r²SCAN+SOC) used 45 vCPU-minutes.", "A calculation may also rest on runs that weren't added for it."]}}